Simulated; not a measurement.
{"formula": "MgPd5Au2", "space_group": "I4/mmm", "property": "Bader charges", "method": {"name": "r²SCAN, with Bader's analysis of the density", "program": "our DFT code", "known_error": "In our tests on over 100 crystals, our DFT code's and VASP's mean charges of an element differed by 0.01 e in the median, and by about 0.3 e at most, in perchlorates, where our DFT code's match a calculation with all the electrons."}, "notes": ["Sites are numbered by element in the order of the structure's list, and are given only where an element's atoms differ by 0.05 e or more.", "A Bader charge is not an oxidation state: in a salt it's usually smaller, and in an alloy it also counts how the atoms share the space.", "Our own script averages the atoms' charges, and gives any maximum of the density on a bond between two like atoms of a non-metal or metalloid to those atoms.", "Electrons between the atoms, as in an electride, count as an atom's unless the density has a maximum there.", "The values leave out spin–orbit coupling."], "structure": {"cell": {"a": 5.623, "c": 7.91}, "sites": [["Mg", "2a", 0, 0, 0], ["Pd", "2b", 0, 0, 0.5], ["Pd", "8f", 0.25, 0.25, 0.25], ["Au", "4c", 0, 0.5, 0]], "relaxed_in": "r²SCAN", "starting_structure": "a calculated one from the Alexandria database"}, "values": {"mean_charges_e": {"Mg": 1.64, "Pd": -0.16, "Au": -0.42}, "charges_of_unlike_sites_e": {"Pd1": 0.03, "Pd2": -0.21}, "mean_basin_volumes_Å3": {"Mg": 5.4, "Pd": 16.3, "Au": 19.0}}, "ground_state": {"method": "r²SCAN", "program": "our DFT code", "energy_above_hull_meV_per_atom": 0, "magnetic_order": "none"}, "run_times": {"this_property": ["Our DFT code, r²SCAN single point with Bader charges (8 atoms, 9×9×9 k-mesh): 21 s on 4 vCPUs (AMD EPYC)."]}}